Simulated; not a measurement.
{"formula": "PbEu3I8", "space_group": "P3m1", "property": "magnetic ground state among collinear orders", "method": {"name": "r²SCAN+rVV10", "program": "dft", "known_error": "On compounds whose moments are Eu's in our tests, it told rightly whether a magnet has a net moment or is an antiferromagnet in 40 of 65, gave a net moment to 25 of the 51 antiferromagnets, and gave moments to all 6 that have no magnetic order. Its competing phases and elements may have used any of our builds. Put on one zero, their energies agreed within 0.13 meV per atom in nine of ten, but about one magnetic run in fifty ended in another state."}, "notes": ["The moments are spins alone, and a site's is that within a sphere whose radius is about 0.4 of its atom's shortest bond.", "A label such as Eu1 counts that element's sites, in the structure's order.", "The values with spin–orbit coupling rest on a further run, with no atom moved and the spins started along c. All the others leave it out.", "r²SCAN can make the volume of a compound of divalent Eu 5% too small.", "r²SCAN puts europium's filled 4f states too high, so the real gap may be much wider than r²SCAN's.", "With spin–orbit coupling a gap in r²SCAN+rVV10 is usually too narrow, so it needn't be nearer the real one than the gap without."], "caution": "Some of these results are doubtful; see the notes after them.", "structure": {"cell": {"a": 4.623, "c": 28.025}, "sites": [["Pb", "1a", 0, 0, 0], ["Eu", "1a", 0, 0, 0.2494], ["Eu", "1b", "1/3", "2/3", 0.5], ["Eu", "1b", "1/3", "2/3", 0.7502], ["I", "1a", 0, 0, 0.4348], ["I", "1a", 0, 0, 0.6849], ["I", "1b", "1/3", "2/3", 0.1842], ["I", "1b", "1/3", "2/3", 0.9341], ["I", "1c", "2/3", "1/3", 0.0658], ["I", "1c", "2/3", "1/3", 0.3146], ["I", "1c", "2/3", "1/3", 0.5652], ["I", "1c", "2/3", "1/3", 0.8154]], "relaxed_in": "r²SCAN+rVV10", "starting_structure": "a calculated one from the Open Quantum Materials Database"}, "values": {"magnetic_order": "ferromagnetic", "kind_of_order_is_decided_in_this_method": false, "net_moment_μB_per_formula_unit": 21.0, "magnetisation_T": 0.47, "site_moments_μB": {"Eu1": 6.93, "Eu2": 6.93, "Eu3": 6.93, "I1": -0.04, "I2": -0.04, "I3": -0.03, "I6": -0.04, "I7": -0.04, "I8": -0.03}, "with_spin_orbit": {"sizes_of_spin_moments_μB": {"Eu": 6.89}, "net_spin_moment_μB_per_formula_unit": 20.89}, "without_it_on_the_same_k_points": {"sizes_of_spin_moments_μB": {"Eu": 6.93}, "net_spin_moment_μB_per_formula_unit": 21.0}}, "ground_state": {"method": "r²SCAN+rVV10", "program": "dft", "energy_above_hull_meV_per_atom": 8}, "notes_on_the_results": {"notes": ["The lowest orders that were compared lie within 1 meV per magnetic atom of each other, so in this method the crystal would order only below about 10 K, if at all, unless other pairs of spins couple more strongly.", "The magnetic order is undecided, since the lowest states are too close to rank with confidence. One of them has a net moment of 7.0 μB per formula unit, and the values are for another.", "This is the lowest state found from 16 collinear starts. With the full k-points, and relaxed only where that promised a gain, the best other state, in which the share of pairs that are opposed is all of Eu2–Eu3 at 7.01 Å, none of Eu1–Eu2 at 7.51 Å and all of Eu1–Eu3 at 14.24 Å, lies within 0.1 meV per Eu of it."]}}